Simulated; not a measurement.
{"formula": "RbTlMoO4", "space_group": "P2_1/m", "property": "refractive index and optical absorption", "method": {"name": "r²SCAN by independent particles, moved to HSE06's gap, without excitons, local fields, phonons or spin–orbit coupling", "program": "dft", "known_error": "In our tests on 54 crystals with direct gaps over 1.2 eV, it missed the refractive index measured below the gap by 3% on average, while Abbe numbers were about a quarter too high, and absorption near the edge was often only half the measured."}, "notes": ["If p, d or f levels of Tl form a band edge, spin–orbit coupling mixes them, which can brighten a weak or forbidden transition, though not one that parity forbids, and can shrink the spread between polarisations.", "The onsets share the error of HSE06's gap. In our tests on 35 oxides of early transition metals to which it gave over 4 eV, HSE06's gap was always wider than the measured one, mostly an edge of absorption, by 1.0 eV on average.", "Coordinates of k are in the reciprocal axes of the conventional cell.", "The remaining notes are on the crystal's structure and ground state.", "In a wide-gap oxide of Ti, V, Nb, Ta, Mo or W, the gap in r²SCAN is typically 0 to 15% below the measured edge of absorption, by our tests.", "With spin–orbit coupling a gap in r²SCAN is usually too narrow, so it needn't be nearer the real one than the gap without."], "caution": "Some of these results are doubtful; see the notes after them.", "structure": {"cell": {"a": 5.221, "b": 6.072, "c": 9.034, "beta": 97.37}, "sites": [["Rb", "2e", 0.127, 0.25, 0.1215], ["Tl", "2e", 0.7775, 0.25, 0.4783], ["Mo", "2e", 0.4504, 0.25, 0.783], ["O", "2e", 0.1166, 0.25, 0.7938], ["O", "2e", 0.6147, 0.25, 0.9649], ["O", "4f", 0.4634, 0.516, 0.3206]], "relaxed_in": "r²SCAN", "starting_structure": "a calculated one from the Alexandria database"}, "values": {"refractive_index_at_long_wavelengths": 1.95, "electronic_permittivity": 3.79, "refractive_index_at_589_nm": 2.0, "refractive_index_at_589_nm_by_polarisation": {"nearly perpendicular to the bc plane": 1.99, "along b": 2.0, "at 9° from c": 2.03}, "birefringence_at_long_wavelengths": 0.036, "birefringence_at_589_nm": 0.041, "abbe_number": 22, "onset_of_direct_absorption_at_1_per_μm_eV": 4.42, "onset_above_band_gap_eV": 0.28, "onset_of_direct_absorption_at_10_per_μm_eV": 4.45, "direct_absorption_at_589_nm_per_μm": 0, "efficiency_of_an_ideal_solar_cell_0.5_μm_thick_by_direct_absorption_percent": 0.0}, "ground_state": {"method": "r²SCAN", "program": "dft", "energy_above_hull_meV_per_atom": 14, "magnetic_order": "none"}, "notes_on_the_results": {"notes": ["Every transition is moved up by 0.60 eV, which makes the least direct gap 4.42 eV, as in HSE06. The band gap in HSE06 is 4.13 eV, and without phonons nothing is absorbed between the two.", "The transition across r²SCAN's least direct gap, at a point near k = (0.2, 0, −0.25), is weak: its Kane energy 2|p|²/m is 0.43 eV, as a mean over polarisations. The first transition at that point whose mean Kane energy is 1 eV or more lies 0.06 eV higher. But absorption is strong just above that gap, so the transition across the least direct gap doesn't describe the edge.", "Some polarisation reaches 1 per μm at 4.42 eV, and at 4.76 eV all of them do, a spread of 0.34 eV. The first polarisation lies along b and the last at 32° from c, 90° apart.", "Up to 11 eV, the mean ε₂, smoothed by 0.1 eV, has peaks of 5.8 at 6.0 eV, 4.9 at 7.9 eV, 5.7 at 8.7 eV and 2.8 at 10.6 eV.", "Spin–orbit coupling, which is left out, narrows the least direct gap by 0.22 eV, and may move the onsets by as much."]}, "run_times": {"this_property": ["HSE06 single point with band energies (14 atoms, 24 k-points, bands at 6 k-points): 27 s on 16 vCPUs (Intel Xeon).", "r²SCAN single point with independent-particle optics (14 atoms, 75 k-points, 125 bands, k·p interpolation between the k-points): 63 s on 4 vCPUs (Intel Xeon).", "r²SCAN single point with independent-particle optics (14 atoms, 75 k-points, 1 k-point for the optics, 39 empty bands): 52 s on 4 vCPUs (Intel Xeon).", "Together these used 15 vCPU-minutes."]}}